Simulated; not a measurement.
{"subject": "A step of wet etching: the Ge–O bond of Ge(GeH₃)(OH)₂–OGeH₃, attacked in water by HCl, with 3 further water molecules", "context": "The cluster is a free molecule that stands for one site of germanium's native oxide, with no lattice to hold it. The etchant is met in hydrochloric acid and the SC-2 clean. Clusters and etchants are crossed systematically, so this needn't be a workable etch, and one step's rate isn't a film's etch rate.", "cluster_smiles": "[OH][Ge:1]([OH])([GeH3])[O:2][GeH3]", "etchant_smiles": "[ClH:3]", "numbered_atoms": "1 is the centre, 2 leaves it, and 3 or an atom like it attacks. Protons on N, O, S and halogens are free to move, so the names are of the starting forms.", "total_charge": 0, "method": {"search": "A learned potential (OrbMol-v2), with a correction for the solvent that we fitted to DFT, searched at random for the complexes, intermediates and saddles, with protons passing directly or by way of the other molecules. It kept only paths on which the named etchant breaks the named bond, though a water may bind the centre too, and which leave the cluster's other bonds whole. So an attack by another of the molecules, on another bond or on a capping group may be faster. Most of that search ran on a quicker network that we taught to copy the potential, which then refined the lowest. All structures are closed shells, so no path by way of radicals, or of the solid's own electrons and holes, was searched.", "structures_and_vibrations": "B3LYP-D4 in PySCF, in a C-PCM continuum of water with SMD's radii (but at least 2 Å for metals), then converged the lowest candidates, followed each saddle downhill to both its ends by relaxations in short steps, and gave the vibrations, by differences of its forces. Its basis is def2-SVP on H to F, and def2-TZVP on heavier atoms without the main groups' f functions, with diffuse functions on N, chalcogens and halogens. Every structure, vibration and energy here is from DFT or beyond. ", "energies": "Final energies are single points by PySCF, in the def2-TZVPD basis with density fitting, in SMD's continuum of water at 25 °C, with SMD18's radii for Br and I and at least 2 Å for each metal. Elements past Kr have def2's scalar-relativistic core potentials, and there is no other relativity, no spin–orbit coupling and no counterpoise correction. The second continuum is C-PCM, with 1.2 times the van der Waals radii (1.32 Å for H, and at least 2.4 Å for metals) and no surface tensions. The values in a vacuum are on the same structures. There most ions with two or more negative charges don't bind their last electrons, which only the basis holds in. CCSD(T) is a composite estimate of its basis limit in a vacuum, with ωB97M-V's solvation energy added: Hartree–Fock in quadruple zeta, MP2's correlation extrapolated from triple and quadruple zeta (both by PySCF), and Psi4's DLPNO-CCSD(T) less its local MP2 in triple zeta, with its normal cut-offs, but for a tight one on pairs and looser ones on triples. The bases are jun-cc-pV(n+d)Z for H, B to F and Al to Cl, cc-pwCVnZ for the d block, and aug-cc-pwCVnZ less its highest diffuse shell for the heavier p block, with core potentials from Cu on. The d block's outer cores and the heavier p block's d shells are correlated, and other cores are frozen. On 14 small reactions of ours, the local approximation was 0.014 eV (0.6% of their mean size) from canonical CCSD(T) on average, and at most 0.04 eV (3%), and bound every complex a little too weakly.", "charges_and_bond_orders": "Charges, Wiberg's bond orders (both in intrinsic atomic orbitals) and frontier levels are ωB97M-V's in SMD. Atoms are numbered by their lines in that point's own structure, and angles are in degrees.", "free_energies": "A free energy adds to each method's energy the zero-point and thermal terms of a rigid rotor and harmonic oscillator, with Grimme's free-rotor entropy for soft modes, at 1 mol/L. Each state is the lowest arrangement that was found for it, with no symmetry number or entropy of conformers, so values are for one bond. Changes of conformer and of hydrogen bonds, the moves of protons away from an intermediate's centre or within the reactants' and products' complexes, and a metal's uptake of water are all taken to be fast.", "barriers_and_rates": "The barrier is the largest rise in free energy along the path, from the separate reactants, their complex, or any intermediate that is reached before that rise's top. B3LYP-D4, with estimated thermal terms, judges which minima off the path are so reached. But where such a minimum seemed deep enough to raise the barrier, and its way in lay within about 30 kJ/mol of that top, ωB97M-V at 25 °C settles it for all methods. Every method's barrier is along the path that is lowest by ωB97M-V, which needn't be its own lowest. Rates are Eyring's, with no tunnelling or recrossing. The continuum is that of pure water at 25 °C at every temperature, which is a rough stand-in for a hot or concentrated bath, and its own entropy is counted in the energy. Bringing molecules together costs a gas's entropy here, so a barrier from the separate reactants probably grows too fast with temperature, by roughly 15 kJ/mol in 100 K, and these rates give no reliable activation energy."}, "known_errors": "These calculations missed their check against measurements, in every method. On 31 measured rates of molecules in water, ωB97M-V's barriers are 13 kJ/mol (17%) off on average, which is over a hundredfold in rate. It orders 49 of 53 clearly different pairs of molecules' rates rightly, but its differences are about as far off as the measured ones are large. Against 19 etch rates of Si, Ge and their compounds, each taken as one site's barrier, it's 27 kJ/mol (30%) off, and orders only 16 of 21 clear pairs rightly, so it doesn't predict selectivities. Its 22 activation energies are 30 kJ/mol (51%) too low on average. No molecule tested an oxidation, fluoride's attack on Si, or any bond of Si or Ge but Si–O, and nothing tested HfO₂, ZrO₂, a low-k film or any III–V compound but AlN. In our own tests, three new searches in place of the one, with an earlier and less thorough way of following them up, moved 102 barriers by 4 kJ/mol (6%) on average, 13 of them by over 10, and by at most 26. Converging and vibrating the structures again in a triple-zeta basis on every atom moved 21 smaller cases' barriers by 1.2 kJ/mol (1.4%) on average, and by at most 4. The forces leave out the grid's response. Adding it, on a finer grid, moved 34 structures' free energies by 0.3 kJ/mol on average (0.4% of a typical barrier), and by at most 3.", "separate_reactants": {"about": "The zero of every level is the cluster alone at 1 mol/L, and the etchant together with its waters at 1 mol/L, each in the continuum. That leaves out the coming together of Cl⁻ and H₃O⁺ from a dilute bath, whose free energy is +22 kJ/mol by ωB97M-V at 1 mol/L, from three waters round each.", "cluster": {"centre": "Ge2", "centre's_charge": 1.36, "centre's_neighbours": [{"atoms": "Ge2–O5", "group": "O(Ge), which leaves", "length_ang": 1.791, "bond_order": 0.76, "charge": -0.95, "hydrogen_bonds_accepted": 0}, {"atoms": "Ge2–O1", "group": "OH", "length_ang": 1.803, "bond_order": 0.75, "charge": -0.88, "hydrogen_bonds_accepted": 0, "angle_from_the_leaving_atom": 104}, {"atoms": "Ge2–O3", "group": "OH", "length_ang": 1.807, "bond_order": 0.74, "charge": -0.89, "hydrogen_bonds_accepted": 0, "angle_from_the_leaving_atom": 107}, {"atoms": "Ge2–Ge4", "group": "GeH₃", "length_ang": 2.442, "bond_order": 0.89, "charge": 0.25, "angle_from_the_leaving_atom": 115}], "highest_filled_eV": -9.857, "lowest_empty_eV": 0.754}, "etchant_with_its_waters": {"molecules": "Cl⁻ + H₃O⁺ + 2 H₂O", "highest_filled_eV": -9.665}}, "mechanism": "associative: the centre takes a new group, and the bond breaks afterwards", "lowest_path_found": [{"point": "the reactants' complex", "molecules": "Ge₃H₈O₃ + Cl⁻ + H₃O⁺ + 2 H₂O", "free_energy_at_25_C_kJ_per_mol": {"ωB97M-V": 7.0, "PBE0-D3(BJ)": 2.3, "r²SCAN-D4": 4.2, "LC-ωPBE-D3(BJ)": 7.8, "ωB97M-V in C-PCM": 8.7}, "energy_without_thermal_terms_by_ωB97M-V_kJ_per_mol": -56.6, "centre": "Ge2", "centre's_charge": 1.33, "centre's_neighbours": [{"atoms": "Ge2–O5", "group": "O(Ge), which leaves", "length_ang": 1.816, "bond_order": 0.7, "charge": -0.9, "hydrogen_bonds_accepted": 1}, {"atoms": "Ge2–O1", "group": "OH", "length_ang": 1.817, "bond_order": 0.72, "charge": -0.84, "hydrogen_bonds_accepted": 1, "angle_from_the_leaving_atom": 103}, {"atoms": "Ge2–O3", "group": "OH", "length_ang": 1.786, "bond_order": 0.81, "charge": -0.88, "hydrogen_bonds_accepted": 0, "angle_from_the_leaving_atom": 107}, {"atoms": "Ge2–Ge4", "group": "GeH₃", "length_ang": 2.44, "bond_order": 0.92, "charge": 0.29, "angle_from_the_leaving_atom": 115}]}, {"point": "saddle 1", "what": "Between the two ends of its descents, Ge2–Cl7 forms and H24 moves from O10 to O5.", "unstable_mode_per_cm": "380i", "that_mode_mostly_changes": ["O5–H24", "O10–H24"], "free_energy_at_25_C_kJ_per_mol": {"ωB97M-V": 17.5, "PBE0-D3(BJ)": 19.7, "r²SCAN-D4": 20.1, "LC-ωPBE-D3(BJ)": 19.7, "ωB97M-V in C-PCM": 13.6}, "energy_without_thermal_terms_by_ωB97M-V_kJ_per_mol": -36.4, "centre": "Ge2", "centre's_charge": 1.28, "centre's_neighbours": [{"atoms": "Ge2–O5", "group": "O(Ge), which leaves", "length_ang": 1.854, "bond_order": 0.62, "charge": -0.84, "hydrogen_bonds_accepted": 1}, {"atoms": "Ge2–O1", "group": "OH", "length_ang": 1.804, "bond_order": 0.75, "charge": -0.88, "hydrogen_bonds_accepted": 0, "angle_from_the_leaving_atom": 96}, {"atoms": "Ge2–O3", "group": "OH", "length_ang": 1.816, "bond_order": 0.71, "charge": -0.84, "hydrogen_bonds_accepted": 1, "angle_from_the_leaving_atom": 96}, {"atoms": "Ge2–Ge4", "group": "GeH₃", "length_ang": 2.433, "bond_order": 0.91, "charge": 0.3, "angle_from_the_leaving_atom": 107}, {"atoms": "Ge2–Cl7", "group": "Cl", "length_ang": 2.932, "bond_order": 0.19, "charge": -0.79, "hydrogen_bonds_accepted": 0, "angle_from_the_leaving_atom": 171}], "other_changing_bonds": [{"atoms": "O5–H24", "length_ang": 1.259, "bond_order": 0.37}, {"atoms": "O10–H24", "length_ang": 1.158, "bond_order": 0.47}]}, {"point": "intermediate 1", "what": "an adduct", "molecules": "Ge₃H₉O₃Cl + 3 H₂O", "free_energy_at_25_C_kJ_per_mol": {"ωB97M-V": 9.3, "PBE0-D3(BJ)": 15.6, "r²SCAN-D4": 16.8, "LC-ωPBE-D3(BJ)": 15.2, "ωB97M-V in C-PCM": 0.4}, "energy_without_thermal_terms_by_ωB97M-V_kJ_per_mol": -52.0, "centre": "Ge2", "centre's_charge": 1.22, "centre's_neighbours": [{"atoms": "Ge2–O5", "group": "OH(Ge), which leaves", "length_ang": 1.995, "bond_order": 0.42, "charge": -0.79, "hydrogen_bonds_accepted": 0}, {"atoms": "Ge2–O1", "group": "OH", "length_ang": 1.809, "bond_order": 0.74, "charge": -0.86, "hydrogen_bonds_accepted": 0, "angle_from_the_leaving_atom": 85}, {"atoms": "Ge2–O3", "group": "OH", "length_ang": 1.822, "bond_order": 0.7, "charge": -0.84, "hydrogen_bonds_accepted": 1, "angle_from_the_leaving_atom": 88}, {"atoms": "Ge2–Ge4", "group": "GeH₃", "length_ang": 2.438, "bond_order": 0.9, "charge": 0.3, "angle_from_the_leaving_atom": 96}, {"atoms": "Ge2–Cl7", "group": "Cl", "length_ang": 2.494, "bond_order": 0.48, "charge": -0.61, "hydrogen_bonds_accepted": 0, "angle_from_the_leaving_atom": 173}]}, {"point": "saddle 2", "what": "Between the two ends of its descents, Ge2–O5 breaks.", "unstable_mode_per_cm": "42i", "that_mode_mostly_changes": ["Ge2–O5"], "free_energy_at_25_C_kJ_per_mol": {"ωB97M-V": 16.0, "PBE0-D3(BJ)": 21.4, "r²SCAN-D4": 24.5, "LC-ωPBE-D3(BJ)": 20.4, "ωB97M-V in C-PCM": 10.7}, "energy_without_thermal_terms_by_ωB97M-V_kJ_per_mol": -43.2, "centre": "Ge2", "centre's_charge": 1.16, "centre's_neighbours": [{"atoms": "Ge2–O5", "group": "OH(Ge), which leaves", "length_ang": 2.813, "bond_order": 0.08, "charge": -0.82, "hydrogen_bonds_accepted": 1}, {"atoms": "Ge2–O1", "group": "OH", "length_ang": 1.8, "bond_order": 0.78, "charge": -0.86, "hydrogen_bonds_accepted": 0, "angle_from_the_leaving_atom": 76}, {"atoms": "Ge2–O3", "group": "OH", "length_ang": 1.802, "bond_order": 0.75, "charge": -0.85, "hydrogen_bonds_accepted": 1, "angle_from_the_leaving_atom": 80}, {"atoms": "Ge2–Ge4", "group": "GeH₃", "length_ang": 2.444, "bond_order": 0.91, "charge": 0.32, "angle_from_the_leaving_atom": 81}, {"atoms": "Ge2–Cl7", "group": "Cl", "length_ang": 2.26, "bond_order": 0.75, "charge": -0.44, "hydrogen_bonds_accepted": 0, "angle_from_the_leaving_atom": 176}]}, {"point": "the products' complex", "molecules": "Ge₂H₅O₂Cl + GeH₄O + 3 H₂O", "free_energy_at_25_C_kJ_per_mol": {"ωB97M-V": 8.7, "PBE0-D3(BJ)": 8.0, "r²SCAN-D4": 13.8, "LC-ωPBE-D3(BJ)": 11.0, "ωB97M-V in C-PCM": 5.7}, "energy_without_thermal_terms_by_ωB97M-V_kJ_per_mol": -52.3, "centre": "Ge2", "centre's_charge": 1.16, "centre's_neighbours": [{"atoms": "Ge2–O5", "group": "OH(Ge), which leaves", "length_ang": 3.654, "bond_order": 0, "charge": -0.86, "hydrogen_bonds_accepted": 1}, {"atoms": "Ge2–O1", "group": "OH", "length_ang": 1.789, "bond_order": 0.8, "charge": -0.89, "hydrogen_bonds_accepted": 0}, {"atoms": "Ge2–O3", "group": "OH", "length_ang": 1.801, "bond_order": 0.76, "charge": -0.86, "hydrogen_bonds_accepted": 1}, {"atoms": "Ge2–Ge4", "group": "GeH₃", "length_ang": 2.444, "bond_order": 0.91, "charge": 0.31}, {"atoms": "Ge2–Cl7", "group": "Cl", "length_ang": 2.222, "bond_order": 0.8, "charge": -0.4, "hydrogen_bonds_accepted": 0}]}], "barrier": {"at_25_C_kJ_per_mol": {"ωB97M-V": 17.5, "PBE0-D3(BJ)": 21.4, "r²SCAN-D4": 24.5, "LC-ωPBE-D3(BJ)": 20.4, "ωB97M-V in C-PCM": 13.6}, "range_over_the_methods_kJ_per_mol": 10.9, "that_range_as_percent_of_ωB97M-V's_barrier": 62, "by_ωB97M-V_it_runs": "from the separate reactants to saddle 1", "its_parts_by_ωB97M-V_kJ_per_mol": {"energy_in_a_vacuum": -83.0, "the_continuum": 46.6, "zero_point_energy": 0.6, "thermal_enthalpy": 1.3, "minus_T_times_entropy": 52.0}, "the_same_rise_by_the_structures'_B3LYP-D4_kJ_per_mol": 14.6}, "rates": [{"celsius": 25, "barrier_by_ωB97M-V_kJ_per_mol": 17.5, "log10_of_the_rate_per_second_with_1_mol_per_L_of_etchant_with_its_parts_together": {"ωB97M-V": 9.7, "PBE0-D3(BJ)": 9.1, "r²SCAN-D4": 8.5, "LC-ωPBE-D3(BJ)": 9.2, "ωB97M-V in C-PCM": 10.4}}, {"celsius": 80, "barrier_by_ωB97M-V_kJ_per_mol": 27.7, "log10_of_the_rate_per_second_with_1_mol_per_L_of_etchant_with_its_parts_together": {"ωB97M-V": 8.8, "PBE0-D3(BJ)": 8.3, "r²SCAN-D4": 7.8, "LC-ωPBE-D3(BJ)": 8.4, "ωB97M-V in C-PCM": 9.3}}], "net_reaction": {"about": "That bond's reaction with the neutral reagent, between separate molecules in the continuum with no explicit water, each at 1 mol/L but for water, which is pure. Against eight measured equilibria, ωB97M-V's net reactions are 28 kJ/mol (109%) too favourable for the four in which HF replaces a borate's OH, and 6 (47%) off on average for the rest.", "smiles": "Cl + [OH][Ge]([OH])([GeH3])[O][GeH3] >> [OH][GeH3] + [OH][Ge]([OH])([Cl])[GeH3]", "free_energy_at_25_C_kJ_per_mol": {"ωB97M-V": -40.4, "PBE0-D3(BJ)": -44.9, "r²SCAN-D4": -41.2, "LC-ωPBE-D3(BJ)": -35.7, "CCSD(T)": -37.5, "ωB97M-V in C-PCM": -33.8}, "energy_without_thermal_terms_by_ωB97M-V_kJ_per_mol": -41.4}, "starts_in_the_search": 11113, "series": ["Ge–OGeH₃, with GeH₃ or OH on the centre, in which what changes is the number of OH groups on the centre", "Ge(GeH₃)(OH)₂–OGeH₃ with each etchant"], "structures_ang": {"the separate cluster": ["O -1.070 2.349 0.867", "Ge -0.307 0.720 0.735", "O -0.500 0.260 2.472", "Ge 1.981 0.668 -0.117", "O -1.492 -0.248 -0.196", "Ge -1.241 -1.731 -1.219", "H -1.032 2.835 0.029", "H -0.035 -0.566 2.680", "H 2.518 -0.761 0.043", "H 2.806 1.661 0.714", "H 1.949 1.080 -1.596", "H -1.263 -2.951 -0.283", "H 0.112 -1.588 -1.937", "H -2.427 -1.726 -2.193"], "the reactants' complex": ["O 1.906 1.187 0.387", "Ge 1.192 0.012 -0.800", "O 0.069 1.025 -1.751", "Ge 2.796 -1.151 -2.224", "O 0.185 -1.072 0.252", "Ge -0.249 -2.840 -0.006", "Cl -1.830 3.220 -0.508", "O -0.020 2.380 1.916", "O -1.212 0.137 2.020", "O -3.350 0.821 0.754", "H -0.739 1.061 2.078", "H -0.490 1.663 -1.245", "H 3.492 -0.087 -3.082", "H 2.016 -2.151 -3.087", "H 3.790 -1.866 -1.300", "H 1.076 -3.603 -0.142", "H -1.029 -3.194 1.264", "H -1.103 -2.917 -1.280", "H -2.102 0.332 1.551", "H 0.767 2.046 1.416", "H -0.576 2.801 1.216", "H -0.651 -0.387 1.335", "H -2.970 1.597 0.270", "H 2.632 0.798 0.901", "H -3.600 0.186 0.064"], "saddle 1": ["O 0.520 -1.654 -2.480", "Ge 0.229 -1.353 -0.726", "O 1.749 -0.727 0.045", "Ge -1.315 -2.717 0.569", "O -0.582 0.299 -0.951", "Ge -0.060 1.635 -2.117", "Cl 1.865 -3.782 -0.584", "O 2.012 1.753 1.106", "O -0.250 1.993 2.545", "O -1.961 1.081 0.874", "H 1.949 0.847 0.711", "H 2.347 -1.480 0.197", "H -0.623 -3.072 1.891", "H -2.594 -1.899 0.828", "H -1.637 -3.967 -0.258", "H -0.570 2.910 -1.437", "H 1.466 1.561 -2.210", "H -0.760 1.336 -3.448", "H 1.040 -2.475 -2.547", "H 2.012 2.355 0.347", "H -2.421 0.322 1.272", "H -0.393 2.928 2.761", "H 0.607 1.962 2.034", "H -1.315 0.688 -0.003", "H -1.314 1.454 1.582"], "intermediate 1": ["O 0.780 -1.365 -2.370", "Ge 0.365 -1.640 -0.631", "O 1.550 -0.858 0.510", "Ge -1.556 -2.911 0.169", "O -0.582 0.112 -0.748", "Ge -0.257 1.544 -1.890", "Cl 1.790 -3.686 -0.633", "O 2.124 1.762 0.958", "O -0.091 2.725 2.219", "O -1.825 0.824 1.407", "H 1.918 0.815 0.756", "H 2.251 -1.485 0.752", "H -1.159 -3.522 1.521", "H -2.769 -1.980 0.318", "H -1.828 -4.010 -0.867", "H -0.940 2.714 -1.174", "H 1.263 1.686 -1.984", "H -0.923 1.161 -3.214", "H 1.356 -2.079 -2.687", "H 2.254 2.176 0.091", "H -1.812 0.104 2.056", "H -0.326 3.578 1.824", "H 0.728 2.433 1.741", "H -1.082 0.372 0.100", "H -1.228 1.530 1.776"], "saddle 2": ["O 0.151 -0.976 -2.437", "Ge 0.015 0.637 -1.650", "O -1.658 0.871 -1.021", "Ge 1.929 1.529 -0.420", "O 0.046 -1.185 0.492", "Ge 1.300 -2.507 0.420", "Cl -0.121 2.020 -3.433", "O -1.634 2.257 1.362", "O -2.549 -1.509 -0.009", "O 0.038 0.499 2.629", "H -0.400 -1.036 -3.235", "H -2.066 0.017 -0.721", "H 1.414 2.828 0.214", "H 2.993 1.824 -1.488", "H 2.435 0.542 0.631", "H 2.464 -2.006 -0.446", "H 1.742 -2.797 1.864", "H 0.573 -3.694 -0.225", "H 0.116 -0.613 1.300", "H -1.666 1.820 0.476", "H -1.228 3.122 1.199", "H -1.587 -1.567 0.235", "H -2.683 -2.188 -0.687", "H 0.910 0.911 2.727", "H -0.533 1.200 2.224"], "the products' complex": ["O 1.855 -0.332 0.192", "Ge 1.226 1.326 0.425", "O -0.309 1.483 -0.503", "Ge 1.193 1.955 2.787", "O -1.966 -0.447 0.270", "Ge -1.975 -0.790 2.064", "Cl 2.528 2.675 -0.767", "O -1.048 -2.542 -1.228", "O 0.039 0.997 -3.170", "O 1.165 -1.297 -2.285", "H 1.675 -0.686 -0.716", "H -0.964 0.781 -0.210", "H 2.569 2.550 3.115", "H 0.075 2.991 2.956", "H 0.918 0.681 3.594", "H -3.233 -1.620 2.376", "H -2.024 0.604 2.701", "H -0.688 -1.554 2.410", "H -1.665 -1.235 -0.253", "H -0.221 -2.182 -1.631", "H -0.754 -3.271 -0.661", "H -0.159 1.250 -2.233", "H -0.826 0.870 -3.588", "H 0.793 -0.501 -2.748", "H 1.796 -1.704 -2.897"]}, "run_times": ["search by a learned potential (OrbMol-v2) plus a model of solvation (25 atoms): 1,103 s on 32 vCPUs (AMD EPYC).", "convergence of saddles, with the descents to their ends, by B3LYP-D4 in C-PCM water, in PySCF, 2 runs (25 atoms): 640 to 961 s each on 8 vCPUs (AMD EPYC).", "relaxation of the lowest candidates by B3LYP-D4 in C-PCM water, in PySCF, 5 runs (14 to 25 atoms): 210 to 724 s each on 8 vCPUs (AMD EPYC, Intel Xeon).", "vibrations by B3LYP-D4 in C-PCM water, in PySCF, 5 runs (25 atoms): 510 to 667 s each on 32 vCPUs (AMD EPYC).", "def2-TZVPD single points in PySCF, in four functionals in SMD water, and in ωB97M-V also in C-PCM and a vacuum, 6 runs (25 atoms): 484 to 662 s each on 8 vCPUs (AMD EPYC, Intel Xeon).", "search by a learned potential (OrbMol-v2) plus a model of solvation, 2 runs (11 to 14 atoms): 93 to 124 s each on 16 vCPUs (AMD EPYC, Intel Xeon).", "vibrations by B3LYP-D4 in C-PCM water, in PySCF (14 atoms): 234 s on 16 vCPUs (AMD EPYC).", "relaxation of the lowest candidates by B3LYP-D4 in C-PCM water, in PySCF, 4 runs (2 to 11 atoms): 16 to 324 s each on 4 vCPUs (AMD EPYC).", "vibrations by B3LYP-D4 in C-PCM water, in PySCF, 4 runs (2 to 11 atoms): 7 to 247 s each on 4 vCPUs (AMD EPYC).", "search by a learned potential (OrbMol-v2) plus a model of solvation, 3 runs (2 to 10 atoms): 9 to 35 s each on 4 vCPUs (AMD EPYC).", "def2-TZVPD single points in PySCF, in four functionals in SMD water, and in ωB97M-V also in C-PCM and a vacuum, 5 runs (2 to 14 atoms): 9 to 258 s each on 4 vCPUs (AMD EPYC)."]}